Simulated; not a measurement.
{"fragment": "SiH3OC(CH3)(CHC(CH3)(O))", "formula": "SiC5H10O2", "face": "Pt(111)", "about": "Part of a network of reactions for the thermal atomic layer deposition of Pt on itself. The slab was cut from the crystal at rev-vdW-DF2's lattice (a = 3.954 Å), and is 6.8 Å thick, with its lowest 50% of atoms held. In rev-vdW-DF2's tests of this slab with Cl, CO and an adatom, a finer k-mesh than the energies' moved an energy of adsorption by up to 0.02 eV (1.5%), a wider cell (where the site was the same) by 0.03 eV (1.7%), and more held layers by 0.04 eV (2.7%), where the percentages are of those energies' mean size.", "method": "Plane-wave PAW DFT. rev-vdW-DF2 made the structures and vibrations, from starts that learned potentials proposed, and r²SCAN+rVV10, optB88-vdW and RPBE are single points on those structures. optB88-vdW is close kin to rev-vdW-DF2, so their agreement shows little, and RPBE has no dispersion, so it binds large fragments too weakly. A star marks what is adsorbed. Each fragment is alone in its cell on a clean face, where a film that grows is crowded and rough. Energies are electronic, with no zero-point energy unless they say so. The slab is Pt76, with its lowest 38 atoms held, in a cell of 1.29 nm² by 27.5 Å, with a dipole correction. Its k-mesh is 2×2 shifted for structures and 3×3 shifted for energies, which are extrapolated from a Gaussian smearing of 0.2 eV. Each energy had a search for lower electronic states. rev-vdW-DF2's also tested for a magnet, and the other methods have spin only where it found one. Free molecules and solids were relaxed in rev-vdW-DF2 too, in cells and meshes of their own, and each method has one cutoff for them and the slab. Atoms count as bonded within 1.22 times the sum of their covalent radii plus 0.1 Å, and hollows of different stacking aren't told apart. Wavenumbers are with the slab held still, so by the reduced mass the stretch of a bond to one of its atoms is too low, by up to about half where that atom is much the lighter.", "search": "The learned potential PET-MAD relaxed 112 starts, which were made by bringing the free molecule down onto the face, so a form that lies behind a barrier isn't among them. It then tried 96 changes to the lowest. Another learned potential relaxed 144 more starts. DFT relaxed 3 of the proposed structures.", "known_errors": ["Against 9 binding energies of H, O and small molecules on Ru, Rh and Ir, derived from measurements, the mean absolute error was 0.33 eV (29% of the mean size) in rev-vdW-DF2, 0.49 (43%) in r²SCAN+rVV10, 0.33 (29%) in optB88-vdW and 0.29 (25%) in RPBE. In rev-vdW-DF2, all of them were too strong. RPBE's error is mostly that of NH₃ and two alkanes, which it binds too weakly or not at all. In rev-vdW-DF2, 7 differences between them of over 0.2 eV (0.61 on average) were 25% off, and 100% had the right sign. So rev-vdW-DF2 missed our pass mark (0.2 eV and 25%, with differences under 50% off and 85% right in sign). Trends between faces are barely tested. No measured case had a halogen, a precursor or a large ligand, or was on Mo or a compound.", "A random 75 early fragments were searched again, about three times as hard and from another seed. In rev-vdW-DF2 that found a state over 0.1 eV lower (3% of a mean formation energy) in 6 of them, by at most 0.8 eV. The larger ones among them had had about 50 to 65 starts on PET-MAD, where later ones have 112."], "first_starts_that_became_something_else_on_PET-MAD": {"SiHOC(CH3)(CHC(CH3)(O))* + 2 H*": 65, "SiOC(CH3)(CHC(CH3)(O))* + 3 H*": 22, "SiH2OC(CH3)(CHC(CH3)(O))* + H*": 13}, "adsorption_energy_eV": {"reaction": "SiH3OC(CH3)(CHC(CH3)(O))(g) → SiH3OC(CH3)(CHC(CH3)(O))*", "rev-vdW-DF2": -1.2, "r²SCAN+rVV10": -1.61, "optB88-vdW": -1.25, "RPBE": 0.7, "range": "2.31 eV, 194% of their mean size (0.41 eV without RPBE)", "signs": "differ, but only by RPBE's"}, "formation_energy_eV": {"reaction": "5 CH4(g) + 2 H2O(g) + SiH4(g) → SiH3OC(CH3)(CHC(CH3)(O))* + 9 H2(g)", "rev-vdW-DF2": 3.95, "r²SCAN+rVV10": 4.22, "optB88-vdW": 3.74, "RPBE": 6.91, "range": "3.17 eV, 67% of their mean size (0.48 eV without RPBE)", "signs": "agree"}, "desorption": {"about": "Whole, by detailed balance with an ideal gas, assuming that every collision sticks with no barrier, on 15 sites a nm². It may react sooner. The adsorbate's atoms vibrate harmonically on a rigid slab, with imaginary modes and those under 50 cm⁻¹ raised to that, which understates the entropy of what is loosely bound.", "°C": [200, 300, 400], "rev-vdW-DF2_zero_point_change_on_adsorbing_eV": -0.07, "free_energy_of_adsorption_at_10_Pa_eV": {"rev-vdW-DF2": [0.13, 0.41, 0.69], "r²SCAN+rVV10": [-0.28, 0.0, 0.28], "optB88-vdW": [0.08, 0.36, 0.64]}, "log10_rate_constant_per_s": {"rev-vdW-DF2": [5.3, 7.4, 9.0], "r²SCAN+rVV10": [0.9, 3.8, 5.9], "optB88-vdW": [4.7, 7.0, 8.5], "range": [4.4, 3.6, 3.1]}, "unbound_at_this_structure_or_too_weakly_bound_for_a_rate_in": ["RPBE"]}, "in_rev-vdW-DF2": {"bonded": "O to 1 Pt; C to 1 Pt; H to 1 Pt", "bonds_to_the_slab_Å": {"O6–Pt(s)": [2.23], "C7–Pt(s)": [2.2], "H17–Pt(s)": [1.94]}, "own_bonds_Å": {"C1–C5": 1.5, "C5–O6": 1.25, "C5–C7": 1.48, "C7–C9": 1.42, "C9–C10": 1.49, "C9–O14": 1.33, "O14–Si15": 1.71, "Si15–H16": 1.48, "Si15–H17": 1.55, "Si15–H18": 1.49}, "bader_charge_e": 0.24, "bader_charges_e": {"C1": 0.01, "C5": 0.86, "O6": -1.05, "C7": -0.07, "C9": 0.63, "C10": 0.01, "O14": -1.36, "Si15": 2.69}, "work_function_eV": {"clean": 5.95, "with_it": 4.44}, "d_band_centre_of_the_bonded_atoms_when_clean_eV": -2.18, "largest_move_of_a_slab_atom_Å": 0.18, "wavenumbers_cm-1": "47 48 65 77 104 125 130 157 168 187 196 221 246 283 339 381 445 518 558 566 604 639 696 788 799 850 856 904 951 978 981 986 1003 1175 1218 1322 1328 1344 1385 1392 1407 1411 1440 1500 1633 2140 2224 2899 2938 2970 2973 2997 3013 3057", "poses_and_their_eV_above_it_on_the_structures_mesh": [["O to 1 Pt; C to 1 Pt; H to 1 Pt", 0.0], ["O to 1 Pt", 0.37]], "structure_Å": "C1 0.00 0.00 3.55; H2 -0.45 0.44 4.45; H3 -0.80 -0.55 3.02; H4 0.80 -0.70 3.81; C5 0.55 1.06 2.64; O6 1.73 0.93 2.23; C7 -0.20 2.30 2.33; H8 0.47 3.18 2.41; C9 -1.54 2.57 2.71; C10 -1.99 3.93 3.12; H11 -3.00 4.16 2.76; H12 -1.31 4.71 2.73; H13 -2.00 3.97 4.22; O14 -2.37 1.55 2.92; Si15 -4.06 1.45 3.14; H16 -4.28 0.00 3.32; H17 -4.85 2.04 1.94; H18 -4.38 2.24 4.37; Pt(s) 2.07 1.32 0.06; Pt(s) -0.58 2.43 0.17; Pt(s) -5.34 1.87 0.07"}, "run_times": ["a search for a fragment's poses with the learned potential PET-MAD (94 atoms): 2,156 s on 16 vCPUs (Intel Xeon).", "relaxations with a learned potential, and not DFT (94 atoms): 26 s on one shared H100.", "rev-vdW-DF2 relaxation of a slab, 4 runs (76 to 94 atoms): 85 to 1,769 s each on 16 vCPUs (AMD EPYC, Intel Xeon).", "rev-vdW-DF2 single point on a slab, with a search for lower electronic states, 3 runs (76 to 94 atoms): 122 to 1,345 s each on 16 vCPUs (AMD EPYC, Intel Xeon).", "r²SCAN+rVV10 single point on a slab, with a search for lower electronic states, 2 runs (76 to 94 atoms): 288 to 477 s each on 16 vCPUs (AMD EPYC).", "optB88-vdW single point on a slab, with a search for lower electronic states, 2 runs (76 to 94 atoms): 199 to 224 s each on 16 vCPUs (AMD EPYC, Intel Xeon).", "RPBE single point on a slab, with a search for lower electronic states, 2 runs (76 to 94 atoms): 154 to 178 s each on 16 vCPUs (Intel Xeon).", "rev-vdW-DF2 force constants of an adsorbate by finite differences in the DFT code, 3 runs (94 atoms): 1,042 to 1,793 s each on 16 vCPUs (AMD EPYC, Intel Xeon)."]}